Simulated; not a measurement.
{"formula": "Ti4MoAu3", "space_group": "P4/mmm", "property": "orbital make-up of the electronic states", "method": {"name": "r²SCAN, with Löwdin's projections of the states", "program": "our DFT code", "known_error": "In our tests on 61 crystals, our DFT code and VASP agreed within 0.05 eV on a centre and 1 point on a share nine times in ten, but another choice of orbitals often changes a share by 10 to 60% of itself, and typically moves a centre by 0.1 eV, or by 0.3 for an early metal's d and 0.7 for a metal's p."}, "notes": ["Our DFT code projects the states on free atoms' orbitals, made orthogonal by Löwdin's method, and our own script averages over energy, so counts and shares are approximate.", "A shell's centre is the mean energy of the middle 80% of its filled states, over all its element's atoms, and its marks are the means around their 10% and 90% points. Its count includes its share of the bonds, so a formally empty shell has one too.", "Energies are from the Fermi level, and states are counted down to −12 eV, or −17 for Ti 3d and Mo 4d. A shell may have gaps between its marks, so its centre is a mean and needn't be a level. Weight in a distant band can pull a mark far out, and the centre too.", "Densities of states are of both spins, and are converged to about 5%, except beside narrow peaks and in dips. Those at the Fermi level are averaged over about 0.1 eV, so beside a steep edge they take in its tail.", "The rest of the states lies in shells that aren't named, such as most elements' outer s, or in no orbital, as between the atoms. Most metals' empty p shells aren't projected on, so their neighbours' counts and shares take in part of that weight.", "These states are calculated without spin–orbit coupling, which would split Au 5d.", "The remaining notes are on the crystal's structure and ground state.", "r²SCAN can give a metal moments that are too large, or that the real one lacks, and can choose the wrong order."], "values": {"filled_shells": {"Ti 3d": {"electrons_per_atom": 2.9, "centre_eV": -1.72, "lower_mark_eV": -5.3, "upper_mark_eV": -0.2}, "Mo 4d": {"electrons_per_atom": 5.5, "centre_eV": -1.87, "lower_mark_eV": -3.6, "upper_mark_eV": -0.6}, "Au 5d": {"electrons_per_atom": 9.6, "centre_eV": -5.26, "lower_mark_eV": -6.2, "upper_mark_eV": -3.7}}, "states_at_the_fermi_level_per_eV_per_atom": 0.87, "mean_states_per_eV_per_atom_in_ranges_from_the_fermi_level": {"−1.5 to 0 eV": 0.93, "−0.3 to 0 eV": 0.92, "0 to 0.3 eV": 0.88, "0 to 1.5 eV": 0.99}, "shares_at_the_fermi_level_percent": {"Ti 3d": 67, "Mo 4d": 9, "Au 5d": 6, "the rest": 19}, "states_at_the_fermi_level_per_eV_per_atom_of_its_element": {"Ti 3d": 1.16, "Mo 4d": 0.6, "Au 5d": 0.13}}, "structure": {"cell": {"a": 3.175, "c": 13.338}, "sites": [["Ti", "2g", 0, 0, 0.1108], ["Ti", "2g", 0, 0, 0.3702], ["Mo", "1c", 0.5, 0.5, 0], ["Au", "1d", 0.5, 0.5, 0.5], ["Au", "2h", 0.5, 0.5, 0.237]], "relaxed_in": "r²SCAN", "starting_structure": "a calculated one from the Alexandria database"}, "ground_state": {"method": "r²SCAN", "program": "our DFT code", "energy_above_hull_meV_per_atom": 53, "magnetic_order": "ferromagnetic"}, "notes_on_the_results": {"notes": ["Within 1.5 eV of the Fermi level the density of states, per eV and atom and averaged over about 0.1 eV, is highest (1.44) at the upper end of that range. Within 1.5 eV of the Fermi level it is lowest (0.77) at +0.35 eV."]}, "run_times": {"this_property": ["Our DFT code, r²SCAN single point with density of states, 2 runs (8 atoms, 2,205-point k-mesh for the density of states, spin-polarised): 24 s (363 k-points) and 60 s (1,156 k-points) on 16 vCPUs (AMD EPYC)."]}}